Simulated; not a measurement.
{"formula": "MgZn6Ga12", "space_group": "R-3", "property": "electric field gradients and quadrupole couplings", "method": {"name": "r²SCAN", "program": "dft", "known_error": "In our tests on 74 crystals, 83 quadrupole couplings of various elements lay typically 10% from the measured ones, and within 25% four times in five, though small ones can be far off."}, "notes": ["The gradients are for atoms at rest. Vzz is the tensor's principal value of largest size. A coupling is the size of eQVzz/h, for the isotope's tabulated quadrupole moment Q (Stone, IAEA, INDC(NDS)-0833, 2021). A site's number counts its element's sites in the structure's order."], "caution": "Some of these results are doubtful; see the notes after them.", "values": {"sites": {"Mg": {"Vzz_1e21_V_per_m2": 2.49, "asymmetry": 0.0, "isotope": "25Mg", "quadrupole_coupling_size_MHz": 12.0, "highest_NQR_line_MHz": 3.6}, "Zn": {"Vzz_1e21_V_per_m2": -2.12, "asymmetry": 0.98, "isotope": "67Zn", "quadrupole_coupling_size_MHz": 6.25, "highest_NQR_line_MHz": 1.66}, "Ga1": {"Vzz_1e21_V_per_m2": -3.82, "asymmetry": 0.87, "Vzz_axis": "at 35° to its shortest bond (to Zn)", "isotope": "69Ga", "quadrupole_coupling_size_MHz": 15.8, "highest_NQR_line_MHz": 8.84}, "Ga2": {"Vzz_1e21_V_per_m2": -3.5, "asymmetry": 0.37, "Vzz_axis": "at 14° to its shortest bond (to Zn)", "isotope": "69Ga", "quadrupole_coupling_size_MHz": 14.5, "highest_NQR_line_MHz": 7.4}}}, "structure": {"cell": {"a": 10.966, "c": 9.75}, "sites": [["Mg", "3a", 0, 0, 0], ["Zn", "18f", 0.0291, 0.1511, 0.6973], ["Ga", "18f", 0.0642, 0.4652, 0.6032], ["Ga", "18f", 0.0687, 0.4617, 0.1036]], "relaxed_in": "r²SCAN", "starting_structure": "a calculated one from the Alexandria database"}, "ground_state": {"method": "r²SCAN", "program": "dft", "energy_above_hull_meV_per_atom": 92, "magnetic_order": "none"}, "notes_on_the_results": {"notes": ["By Löwdin's projections, Ga1's p orbital along the axis of Vzz holds 0.89 electrons, and the two across it 0.70 each on average; Ga2's p orbital along the axis of Vzz holds 0.87 electrons, and the two across it 0.72 each on average. These counts move charge from anions to cations, so they compare only between sites with like neighbours, and to about 0.03 electron. In our tests an imbalance of under 0.2 electron followed the gradient poorly.", "At Mg and Zn, a coarser mesh of k-points may change the gradient by up to a quarter, or by 0.04 × 10²¹ V/m² where it is small.", "Where the asymmetry is near 1, Vzz's sign and axis say little."]}, "run_times": {"this_property": ["r²SCAN single point with electric field gradients, 2 runs (19 atoms): 26 s (7×7×7 k-mesh) and 49 s (686 k-points) on 16 vCPUs (Intel Xeon).", "r²SCAN single point (19 atoms, 7×7×7 k-mesh): 24 s on 16 vCPUs (AMD EPYC).", "Together these used 26 vCPU-minutes."]}}